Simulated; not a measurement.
{"formula": "Ni2RuRh5", "space_group": "I4/mmm", "property": "orbital make-up of the electronic states", "method": {"name": "r²SCAN, with Löwdin's projections of the states", "program": "our DFT code", "known_error": "In our tests on 61 crystals, our DFT code and VASP agreed within 0.05 eV on a centre and 1 point on a share nine times in ten, but another choice of orbitals often changes a share by 10 to 60% of itself, and typically moves a centre by 0.1 eV, or by 0.3 for an early metal's d and 0.7 for a metal's p."}, "notes": ["Our DFT code projects the states on free atoms' orbitals, made orthogonal by Löwdin's method, and our own script averages over energy, so counts and shares are approximate.", "A shell's centre is the mean energy of the middle 80% of its filled states, over all its element's atoms, and its marks are the means around their 10% and 90% points. Its count includes its share of the bonds, so a formally empty shell has one too.", "Energies are from the Fermi level, and states are counted down to −12 eV. A shell may have gaps between its marks, so its centre is a mean and needn't be a level. Weight in a distant band can pull a mark far out, and the centre too.", "Densities of states are of both spins, and are converged to about 5%, except beside narrow peaks and in dips. Those at the Fermi level are averaged over about 0.1 eV, so beside a steep edge they take in its tail.", "The rest of the states lies in shells that aren't named, such as most elements' outer s, or in no orbital, as between the atoms. Most metals' empty p shells aren't projected on, so their neighbours' counts and shares take in part of that weight.", "The remaining notes are on the crystal's structure and ground state.", "r²SCAN can give a metal moments that are too large, or that the real one lacks, and can choose the wrong order."], "caution": "The crystal's structure or ground state is in some doubt; see the notes after the results.", "structure": {"cell": {"a": 5.318, "c": 7.449}, "sites": [["Ni", "4c", 0, 0.5, 0], ["Ru", "2a", 0, 0, 0], ["Rh", "2b", 0, 0, 0.5], ["Rh", "8f", 0.25, 0.25, 0.25]], "relaxed_in": "r²SCAN", "starting_structure": "a calculated one from the Alexandria database"}, "values": {"filled_shells": {"Ni 3d": {"electrons_per_atom": 8.7, "centre_eV": -2.23, "lower_mark_eV": -4.3, "upper_mark_eV": -0.7}, "Ru 4d": {"electrons_per_atom": 7.2, "centre_eV": -2.95, "lower_mark_eV": -5.4, "upper_mark_eV": -0.5}, "Rh 4d": {"electrons_per_atom": 8.2, "centre_eV": -3.07, "lower_mark_eV": -5.4, "upper_mark_eV": -0.7}}, "states_at_the_fermi_level_per_eV_per_atom": 0.86, "mean_states_per_eV_per_atom_in_ranges_from_the_fermi_level": {"−1.5 to 0 eV": 1.49, "−0.3 to 0 eV": 0.99, "0 to 0.3 eV": 0.89, "0 to 1.5 eV": 0.97}, "shares_at_the_fermi_level_percent": {"Rh 4d": 59, "Ni 3d": 18, "Ru 4d": 16, "the rest": 7}, "states_at_the_fermi_level_per_eV_per_atom_of_its_element": {"Ni 3d": 0.63, "Ru 4d": 1.07, "Rh 4d": 0.8}}, "ground_state": {"method": "r²SCAN", "program": "our DFT code", "energy_above_hull_meV_per_atom": 60, "magnetic_order": "ferromagnetic"}, "notes_on_the_results": {"notes": ["Within 1.5 eV of the Fermi level the density of states, per eV and atom and averaged over about 0.1 eV, is highest (1.84) at −0.70 eV. Within 1.5 eV of the Fermi level it is lowest (0.47) at the upper end of that range.", "The remaining notes are on the crystal's structure and ground state.", "The ground state leaves out spin–orbit coupling, which is strong on Ru, and can change or remove the moments, and with them the order and any gap."]}, "run_times": {"this_property": ["Our DFT code, r²SCAN single point with density of states (8 atoms, 10×10×10 k-mesh, 18×18×18 k-mesh for the density of states, spin-polarised): 49 s on 16 vCPUs (AMD EPYC)."]}}